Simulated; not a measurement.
{"reaction": "[Ga(H₂O)₆]³⁺ + C₄H₄O₆²⁻ ⇌ [Ga(C₄H₄O₆)(H₂O)₄]⁺ + 2 H₂O", "what": "Binding of C₄H₄O₆²⁻, to give Ga(III) with 1 × L-tartrate, at a net charge of +1", "ligand": {"name": "L-tartrate", "as_a_neutral_molecule": "C₄H₆O₆", "SMILES_without_its_movable_protons,_and_with_its_donors_numbered": "[O-:2]C(=[O:3])[C@H]([O-:1])[C@@H]([O-:6])C([O-:4])=[O:5]"}, "about": "An equilibrium in water at 25 °C and infinite dilution, of the sort that decides what wet etches, cleans and polishes dissolve and keep in solution. A complex here has one central atom, and is given in its lowest form found, with whatever number of bound waters that has. Ions and ligands are crossed to fill series, so many of these species would really precipitate, polymerise or react further, or form too slowly to be seen, and none of that is considered.", "series": ["Binding of C₄H₄O₆²⁻, to give M(III) with 1 × L-tartrate, at a net charge of +1", "Binding of L, with a charge of −2, to give Ga(III) with 1 × L, at a net charge of +1", "Binding of C₄H₄O₆²⁻, to give Ga(III) with n × L-tartrate, at a net charge of +3 − 2n"], "method": {"solvent": "There are two models of the water, both inside a continuum. The fuller one gives each solute 12 explicit outer waters, beyond any that are bound to its centre. The other has no outer waters. The continuum has no hydrogen bonds, and hydrates small or highly charged ions too weakly, so without outer waters a reaction that neutralises charge is often too favourable by many powers of ten.", "structures": "The learned potential OrbMol-v2, with a cheap continuum and corrections from DFT, searched the number of bound waters, the donors, the protons' places, the shape and the conformation. The lowest forms were then relaxed in B3LYP-D4 by PySCF, in C-PCM water with SMD's radii, with def2-SVP on H to F, def2-TZVP on heavier atoms (less the main groups' f functions), and diffuse functions on N, chalcogens and halogens. They were ranked by their free energy in ωB97M-V, the main method, less 8 kJ/mol for each bound water, which is our estimate of its gain from outer waters. The lowest was given outer waters, as were any close second and any likely form with one or two more bound waters, which may last only among outer ones. The lowest of those was then taken, by that method and the potential's vibrations, or by DFT's own where those were in doubt. It's used in every method. The model with no outer waters uses the form from which that cluster was begun, which needn't be its own lowest. Except under its clusters, a species is described below as it is with no outer waters.", "outer_waters": "The learned potential searched about 250 arrangements of the outer waters on that form, and B3LYP-D4 relaxed the whole of the likeliest cluster in which the solute keeps its protons and ligands. Its vibrations are from one-sided differences of DFT's forces, less the potential's estimate of their anharmonic error. A solute X has the chemical potential of X(H₂O)₁₂, less that of (H₂O)₁₂ at a twelfth of the liquid's concentration. One minimum so stands for the liquid's many arrangements. Bound waters may come off as it relaxes, which leaves more than 12 outer ones, and those further ones are subtracted at water's own chemical potential. The solute's conformation isn't searched again among the waters, so it may keep an inner hydrogen bond that they would really open. A free ligand, or an ion with only water's ligands, usually has the mean of two or three independent searches. Any CCSD(T) value with outer waters is ωB97M-V's, plus what CCSD(T) changes in the reaction without them, in which each proton is for this counted as H₃O⁺ less H₂O. There is none if a species has another form among the waters.", "free_energies": "All methods share the terms for nuclear motion: a rigid rotor with B3LYP-D4's unscaled harmonic vibrations, from differences of its forces, with Grimme's free-rotor entropy for modes under about 100 cm⁻¹. Small imaginary wavenumbers, which waters' nearly free turns often give, count as real. The terms include the spin's multiplicity and the symmetry number, which for a complex and its clusters is that of its donors on the nearest ideal polyhedron, halved if it's chiral and its ligand isn't. A linear complex has the whole molecule's, if that is larger. Other forms, conformers and orbital degeneracy aren't counted. Solutes are at 1 mol/L, and water is the pure liquid.", "energies": "Final energies are single points by PySCF, in the def2-TZVPD basis with density fitting, in SMD's continuum of water at 25 °C, with SMD18's radii for Br and I and at least 2 Å for each metal. Elements past Kr have def2's scalar-relativistic core potentials, and there is no other relativity, no spin–orbit coupling and no counterpoise correction. The second continuum is C-PCM, with 1.2 times the van der Waals radii (1.32 Å for H, and at least 2.4 Å for metals) and no surface tensions. The values in a vacuum are on the same structures. There most ions with two or more negative charges don't bind their last electrons, which only the basis holds in.", "water": "With outer waters, a water molecule's chemical potential is the step from (H₂O)₁₂ to (H₂O)₁₃, by the means of about 16 searches of each. Without them, it's that of one molecule in the continuum, at 55.34 mol/L.", "properties": "Charges, spins and Wiberg's bond orders are of ωB97M-V's orbitals in SMD, in intrinsic atomic orbitals that are built on the free atoms' Hartree–Fock orbitals. The frontier levels are that calculation's too, where the lowest empty one is often a diffuse state, and the dipole is about the centre of mass.", "tests": "Of 464 species that were searched again with twice the starts, 13 came out over 14 kJ/mol lower with outer waters, which is 2.5 powers of ten in a constant, and 13 as much higher. The largest fall was 25 kJ/mol. Of 925 searches of outer waters on ions that had several, 1 ended over 25 kJ/mol above their middle one, or the lower of two. Such a stray is left out, but wouldn't be noticed in a complex with a ligand, which nearly always has only one. In 189 reactions with no outer waters, ωB97M-V/def2-QZVPPD was 2.9 kJ/mol from the main method on average (4.2% of their free energies' mean size). In 189 reactions with no outer waters, ωB97M-V by Psi4 was 0.9 kJ/mol from the main method on average (1.3% of their free energies' mean size).", "runs": "The runs below include those on rival forms, whose warnings needn't apply to the forms that are used."}, "results": [{"model": "with 12 outer waters", "equation": "[Ga(H₂O)₆]³⁺ + C₄H₄O₆²⁻ ⇌ [Ga(C₄H₄O₆)(H₂O)₄]⁺ + 2 H₂O", "known_error": "Against 553 binding constants that were measured, or follow from measured constants, ωB97M-V's values with 12 outer waters were 2.5 powers of ten off on average (50% of their mean size), with a mean error of +1.8. The other methods' average misses were: PBE0-D3(BJ) 3.3, r²SCAN-D4 2.9, CCSD(T) 2.5 (on 131). Between like-charged cases that differ only in the ion or the ligand, the 2741 changes were off by 67% of their measured mean size, and 92% of the 1754 of a power of ten or more had the right sign. Within one oxidation state, the 2708 changes were off by 67% of their measured mean size, and 92% of the 1736 of a power of ten or more had the right sign. The check of ωB97M-V, whose marks were 2 powers of ten, 50% and 85%, was missed. For the 80 with a ligand that we class, like this one, as binding by three or more donors, the mean error was +6.2, with a standard deviation of 4.0. For the 22 with this case's charges, the mean error was +1.6, with a standard deviation of 1.7. For the 7 with this ion, the mean error was +3.3, with a standard deviation of 3.2. For the 13 with this ligand, the mean error was +1.7, with a standard deviation of 2.1.", "scatter": "Independent searches of one solute's outer waters scatter by about 6 kJ/mol, which here is a standard deviation of about 1.3 in the value.", "log₁₀ K of binding": {"ωB97M-V": 5.8, "PBE0-D3(BJ)": 8.2, "r²SCAN-D4": 6.8}, "agreement": "The 3 methods agree in sign, and span 2.4, or 41% of ωB97M-V's value. They share the structures and the model of the water, whose errors aren't in that spread."}, {"model": "with no outer waters", "equation": "[Ga(H₂O)₆]³⁺ + C₄H₄O₆²⁻ ⇌ [Ga(C₄H₄O₆)(H₂O)₄]⁺ + 2 H₂O", "known_error": "Against 553 binding constants that were measured, or follow from measured constants, ωB97M-V's values with no outer waters were 9.3 powers of ten off on average (185% of their mean size), with a mean error of +9.3. The other methods' average misses were: PBE0-D3(BJ) 10.0, r²SCAN-D4 10.1, LC-ωPBE-D3(BJ) 10.4, CCSD(T) 9.1 (on 188). Between like-charged cases that differ only in the ion or the ligand, the 2741 changes were off by 121% of their measured mean size, and 93% of the 1754 of a power of ten or more had the right sign. Within one oxidation state, the 2708 changes were off by 120% of their measured mean size, and 93% of the 1736 of a power of ten or more had the right sign. The check of ωB97M-V, whose marks were 2 powers of ten, 50% and 85%, was missed. For the 80 with a ligand that we class, like this one, as binding by three or more donors, the mean error was +16.8, with a standard deviation of 9.9. For the 22 with this case's charges, the mean error was +14.4, with a standard deviation of 6.3. For the 7 with this ion, the mean error was +16.2, with a standard deviation of 8.6. For the 13 with this ligand, the mean error was +6.7, with a standard deviation of 3.4.", "log₁₀ K of binding": {"ωB97M-V": 20.1, "PBE0-D3(BJ)": 20.1, "r²SCAN-D4": 19.8, "LC-ωPBE-D3(BJ)": 20.3}, "agreement": "The 4 methods agree in sign, and span 0.5, or 2% of ωB97M-V's value. They share the structures and the model of the water, whose errors aren't in that spread.", "in_another_continuum": {"ωB97M-V in C-PCM": 32.7}}], "free_energy's_parts_kJ_per_mol": {"ωB97M-V energy in a vacuum": -2315.5, "ωB97M-V SMD solvation": 2214.3, "B3LYP-D4 nuclear motion, with spin and symmetry": -13.5, "total with no outer waters": -114.8, "ωB97M-V change to the model with outer waters": 81.4, "total with 12 outer waters": -33.4}, "species": [{"species": "[Ga(H₂O)₆]³⁺", "spin": "singlet", "coordination_number": 6, "shape": "octahedral", "bonds_to_the_centre": [{"donor": "H₂O", "B3LYP-D4_lengths_Å": [1.991, 1.992, 1.993, 1.997, 1.997, 1.997], "ωB97M-V_bond_orders": [0.4, 0.4, 0.4, 0.41, 0.41, 0.41]}], "ωB97M-V_charges_e": {"Ga": 1.45, "H₂O, on average": 0.26}, "most_positive_proton": {"on": "O", "ωB97M-V_charge_e": 0.459, "B3LYP-D4_bond_length_Å": 0.974}, "ωB97M-V_levels_eV": {"highest filled": -13.334, "lowest empty": 0.024}, "ωB97M-V_dipole_D": 5.44, "ωB97M-V_SMD_solvation_energy_kJ_per_mol": -2002.0, "B3LYP-D4_zero_point_energy_kJ_per_mol": 399.4, "symmetry_number": 24, "searched": {"relaxations by the learned potential": 264, "constitutions ranked by DFT": 7, "forms that DFT began to relax": 4}, "its_clusters_with_outer_waters": [{"hydrogen_bonds_given_to_the_outer_waters": 12, "hydrogen_bonds_taken_from_them": 1, "ωB97M-V_charge_on_them_e": 1.03, "B3LYP-D4_bonds_to_the_centre_Å": {"H₂O": [1.981, 1.985, 1.989, 1.994, 2.031, 2.034]}, "ωB97M-V_chemical_potential_less_that_with_no_outer_waters_kJ_per_mol": -91.6}, {"hydrogen_bonds_given_to_the_outer_waters": 12, "hydrogen_bonds_taken_from_them": 2, "ωB97M-V_charge_on_them_e": 1.04, "B3LYP-D4_bonds_to_the_centre_Å": {"H₂O": [1.981, 1.982, 1.991, 1.997, 2.013, 2.026]}, "ωB97M-V_chemical_potential_less_that_with_no_outer_waters_kJ_per_mol": -92.7}, {"hydrogen_bonds_given_to_the_outer_waters": 12, "hydrogen_bonds_taken_from_them": 1, "ωB97M-V_charge_on_them_e": 1.04, "B3LYP-D4_bonds_to_the_centre_Å": {"H₂O": [1.988, 1.988, 1.991, 1.993, 2.008, 2.031]}, "ωB97M-V_chemical_potential_less_that_with_no_outer_waters_kJ_per_mol": -103.5}]}, {"species": "C₄H₄O₆²⁻", "spin": "singlet", "the_ligands'_movable_protons_are_on": {"alcohol O": 2}, "most_positive_proton": {"on": "O", "ωB97M-V_charge_e": 0.388, "B3LYP-D4_bond_length_Å": 0.979}, "ωB97M-V_most_negative_donor's_charge_e": -0.76, "ωB97M-V_levels_eV": {"highest filled": -9.441, "lowest empty": 1.04}, "ωB97M-V_dipole_D": 1.06, "ωB97M-V_SMD_solvation_energy_kJ_per_mol": -818.2, "B3LYP-D4_zero_point_energy_kJ_per_mol": 233.3, "symmetry_number": 2, "searched": {"relaxations by the learned potential": 220, "constitutions ranked by DFT": 2, "forms that DFT began to relax": 2}, "its_clusters_with_outer_waters": [{"hydrogen_bonds_given_to_the_outer_waters": 0, "hydrogen_bonds_taken_from_them": 10, "ωB97M-V_charge_on_them_e": -0.6, "ωB97M-V_chemical_potential_less_that_with_no_outer_waters_kJ_per_mol": -13.2}, {"hydrogen_bonds_given_to_the_outer_waters": 0, "hydrogen_bonds_taken_from_them": 9, "ωB97M-V_charge_on_them_e": -0.59, "ωB97M-V_chemical_potential_less_that_with_no_outer_waters_kJ_per_mol": -13.2}, {"hydrogen_bonds_given_to_the_outer_waters": 0, "hydrogen_bonds_taken_from_them": 9, "ωB97M-V_charge_on_them_e": -0.6, "ωB97M-V_chemical_potential_less_that_with_no_outer_waters_kJ_per_mol": -10.6}]}, {"species": "[Ga(C₄H₄O₆)(H₂O)₄]⁺", "spin": "singlet", "coordination_number": 6, "shape": "octahedral", "opposite_each_other": ["H₂O and H₂O", "H₂O and alcohol O of C₄H₄O₆", "H₂O and carboxyl O of C₄H₄O₆"], "bonds_to_the_centre": [{"donor": "alcohol O of C₄H₄O₆", "B3LYP-D4_lengths_Å": [1.882], "ωB97M-V_bond_orders": [0.57]}, {"donor": "carboxyl O of C₄H₄O₆", "B3LYP-D4_lengths_Å": [1.958], "ωB97M-V_bond_orders": [0.46]}, {"donor": "H₂O", "B3LYP-D4_lengths_Å": [2.03, 2.033, 2.056, 2.062], "ωB97M-V_bond_orders": [0.37, 0.37, 0.36, 0.35]}], "ωB97M-V_charges_e": {"Ga": 1.34, "C₄H₄O₆": -1.2, "H₂O, on average": 0.21}, "the_ligands'_movable_protons_are_on": {"alcohol O": 1, "carboxyl O": 1}, "most_positive_proton": {"on": "O", "ωB97M-V_charge_e": 0.452, "B3LYP-D4_bond_length_Å": 0.974}, "ωB97M-V_levels_eV": {"highest filled": -9.884, "lowest empty": 0.336}, "ωB97M-V_dipole_D": 25.44, "ωB97M-V_SMD_solvation_energy_kJ_per_mol": -544.3, "B3LYP-D4_zero_point_energy_kJ_per_mol": 509.2, "symmetry_number": 1, "searched": {"relaxations by the learned potential": 792, "constitutions ranked by DFT": 94, "forms that DFT began to relax": 23}, "other_forms": [{"form": "[Ga(C₄H₄O₆)(H₂O)₄]⁺", "spin": "singlet", "shape": "octahedral", "donors": {"alcohol O of C₄H₄O₆": 1, "carboxyl O of C₄H₄O₆": 1, "H₂O": 4}, "the_ligands'_movable_protons_are_on": {"carboxyl O": 1, "alcohol O": 1}, "free_energy_above_it_with_no_outer_waters_kJ_per_mol": {"ωB97M-V": 7.3, "PBE0-D3(BJ)": 5.3, "r²SCAN-D4": 4.0, "LC-ωPBE-D3(BJ)": 8.3}}, {"form": "[Ga(C₄H₄O₆)(H₂O)₃]⁺", "spin": "singlet", "shape": "octahedral", "donors": {"carboxyl O of C₄H₄O₆": 2, "alcohol OH of C₄H₄O₆": 1, "H₂O": 3}, "the_ligands'_movable_protons_are_on": {"alcohol O, bound to the centre": 1, "alcohol O": 1}, "free_energy_above_it_with_no_outer_waters_kJ_per_mol": {"ωB97M-V": 3.3, "PBE0-D3(BJ)": 3.5, "r²SCAN-D4": 6.1, "LC-ωPBE-D3(BJ)": -0.3}}], "B3LYP-D4_harmonic_wavenumbers_cm⁻¹": "76i 29 42 51 61 96 103 123 150 157 165 177 190 201 210 215 234 264 284 295 308 326 348 362 396 399 414 482 485 489 492 545 585 604 616 673 683 688 696 704 726 797 842 892 910 973 998 1078 1142 1194 1218 1251 1296 1331 1342 1361 1387 1579 1585 1590 1614 1681 1781 3036 3112 3300 3578 3718 3722 3730 3771 3790 3790 3796 3802", "B3LYP-D4_atoms_Å": "Ga 0.000 0.000 0.000; O 1.060 -1.056 1.263; C 2.291 -1.197 0.887; O 3.138 -1.829 1.520; C 2.652 -0.509 -0.452; O 1.610 0.286 -0.932; C 3.046 -1.593 -1.477; O 1.959 -2.486 -1.715; C 3.453 -0.922 -2.790; O 4.374 -0.133 -2.867; O 2.732 -1.253 -3.853; H 3.559 0.092 -0.258; H 3.922 -2.145 -1.106; O -1.713 -0.373 1.029; O -0.524 -1.690 -1.047; O -1.039 1.192 -1.272; O 0.161 1.667 1.202; H -0.582 2.295 1.189; H -0.641 1.272 -2.158; H -2.242 0.395 1.306; H 0.321 -2.093 -1.382; H 2.242 -3.405 -1.590; H -1.977 0.970 -1.408; H -2.328 -1.006 0.620; H -1.081 -1.525 -1.826; H 2.053 -1.906 -3.574; H 0.344 1.479 2.139", "its_clusters_with_outer_waters": [{"hydrogen_bonds_given_to_the_outer_waters": 8, "hydrogen_bonds_taken_from_them": 6, "ωB97M-V_charge_on_them_e": 0.45, "B3LYP-D4_bonds_to_the_centre_Å": {"alcohol O of C₄H₄O₆": [1.918], "carboxyl O of C₄H₄O₆": [2.0], "H₂O": [1.982, 1.998, 2.05, 2.073]}, "ωB97M-V_chemical_potential_less_that_with_no_outer_waters_kJ_per_mol": -44.9}], "the_first_cluster's_B3LYP-D4_atoms_Å": "Ga 0.000 0.000 0.000; O 1.169 -1.199 1.092; C 2.405 -1.196 0.726; O 3.304 -1.803 1.321; C 2.708 -0.409 -0.564; O 1.628 0.386 -0.937; C 3.054 -1.435 -1.674; O 2.051 -2.425 -1.821; C 3.189 -0.693 -3.005; O 3.933 0.250 -3.179; O 2.417 -1.163 -3.981; H 3.612 0.196 -0.375; H 4.027 -1.901 -1.455; O -1.639 -0.560 0.962; O -0.419 -1.579 -1.277; O -1.026 1.278 -1.233; O 0.286 1.463 1.331; H 0.167 2.414 1.042; H -0.375 1.945 -1.582; H -2.204 0.134 1.412; H 0.454 -1.984 -1.532; H 2.330 -3.301 -1.413; H -1.366 0.789 -2.042; H -2.245 -1.175 0.474; H -0.825 -1.219 -2.116; H 1.925 -1.935 -3.614; H -0.098 1.359 2.252; O -0.004 3.967 0.462; H 0.403 3.783 -0.411; H -0.970 3.909 0.308; O 2.528 -4.352 1.970; H 2.773 -3.398 1.906; H 1.620 -4.354 2.309; O -0.743 1.070 3.733; H -1.672 1.093 3.428; H -0.500 0.115 3.798; O -2.660 3.064 0.148; H -2.244 2.402 -0.449; H -3.392 3.453 -0.354; O 0.062 0.027 -5.348; H 0.164 0.949 -5.631; H 0.923 -0.211 -4.956; O -3.083 1.299 2.178; H -4.018 1.082 2.307; H -3.056 2.024 1.503; O 1.129 2.803 -1.832; H 1.400 2.999 -2.740; H 1.569 1.945 -1.575; O -1.636 -0.287 -3.239; H -2.531 -0.676 -3.390; H -1.142 -0.182 -4.089; O -3.019 -2.327 -0.571; H -2.132 -2.574 -0.899; H -3.375 -3.122 -0.144; O 0.250 -1.516 3.692; H 0.607 -1.497 2.775; H -0.420 -2.216 3.683; O 2.750 -4.709 -0.739; H 2.614 -4.664 0.242; H 2.193 -5.440 -1.047; O -4.052 -1.530 -3.067; H -3.829 -1.825 -2.155; H -4.817 -0.944 -2.963"}], "run_times": ["a search by a learned potential (OrbMol-v2, with a cheap continuum), with single points by B3LYP-D4 in C-PCM water in PySCF, 2 runs (3 to 22 atoms): 18 to 231 s each on 8 vCPUs (AMD EPYC).", "relaxation of the likeliest forms by B3LYP-D4 in C-PCM water, in PySCF, 2 runs (14 to 19 atoms): 79 to 287 s each on 8 vCPUs (AMD EPYC).", "a search by a learned potential (OrbMol-v2, with a cheap continuum), with single points and forces by B3LYP-D4 in C-PCM water in PySCF (22 atoms): 124 s on 8 vCPUs (Intel Xeon).", "relaxation of the likeliest forms by B3LYP-D4 in C-PCM water, in PySCF (3 atoms): 17 s on 4 vCPUs (AMD EPYC).", "vibrations by B3LYP-D4 in C-PCM water, in PySCF (3 atoms): 5 s on 4 vCPUs (AMD EPYC).", "def2-TZVPD single points in PySCF, in four functionals in SMD water, and in ωB97M-V also in C-PCM and a vacuum, 5 runs (3 to 19 atoms): 11 to 365 s each on 4 vCPUs (AMD EPYC, Intel Xeon).", "vibrations by B3LYP-D4 in C-PCM water, in PySCF, 5 runs (14 to 27 atoms): 124 to 1,207 s each on 16 vCPUs (AMD EPYC, Intel Xeon).", "a search of outer waters by a learned potential (OrbMol-v2, with a cheap continuum), 8 runs (50 to 63 atoms): 715 to 1,422 s each on 32 vCPUs (AMD EPYC, Intel Xeon).", "relaxation with outer waters by B3LYP-D4 in C-PCM water, in PySCF, 6 runs (50 to 55 atoms): 715 to 1,165 s each on 16 vCPUs (AMD EPYC, Intel Xeon).", "vibrations with outer waters by B3LYP-D4 in C-PCM water, in PySCF, 16 runs (50 to 63 atoms): 1,319 to 3,491 s each on 32 vCPUs (AMD EPYC, Intel Xeon).", "def2-TZVPD single points in PySCF, in three functionals in SMD water, 6 runs (50 to 55 atoms): 912 to 1,261 s each on 16 vCPUs (AMD EPYC, Intel Xeon).", "a search by a learned potential (OrbMol-v2, with a cheap continuum), with single points by B3LYP-D4 in C-PCM water in PySCF, 2 runs (14 to 30 atoms): 129 to 796 s each on 16 vCPUs (AMD EPYC).", "relaxation of the likeliest forms by B3LYP-D4 in C-PCM water, in PySCF, 3 runs (27 to 30 atoms): 879 to 1,154 s each on 16 vCPUs (AMD EPYC).", "a search by a learned potential (OrbMol-v2, with a cheap continuum), with single points and forces by B3LYP-D4 in C-PCM water in PySCF, 2 runs (30 atoms): 551 to 1,023 s each on 16 vCPUs (AMD EPYC, Intel Xeon).", "def2-TZVPD single points in PySCF, in four functionals in SMD water, and in ωB97M-V also in C-PCM and a vacuum, 12 runs (24 to 30 atoms): 548 to 1,384 s each on 8 vCPUs (AMD EPYC, Intel Xeon).", "relaxation with outer waters by B3LYP-D4 in C-PCM water, in PySCF, 2 runs (63 atoms): 1,060 to 1,533 s each on 32 vCPUs (AMD EPYC).", "def2-TZVPD single points in PySCF, in three functionals in SMD water, 2 runs (63 atoms): 1,228 to 1,438 s each on 32 vCPUs (AMD EPYC, Intel Xeon)."]}